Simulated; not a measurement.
{"formula": "Ba2Au3SnSb4", "space_group": "P-4m2", "property": "Mössbauer parameters", "of": {"nucleus": "121Sb"}, "method": {"name": "r²SCAN+rVV10", "program": "dft", "known_error": "In our tests its isomer shifts missed 16 measured ones by 0.5 mm/s on average, and its quadrupole couplings missed 83 measured ones of various elements, three of them Sb's, by 10% in the median."}, "notes": ["The parameters are for atoms at rest. Velocities are for the γ ray of 37.13 keV. The coupling is eQVzz, for the ground level's tabulated quadrupole moment Q of −543 mb (Stone, IAEA, INDC(NDS)-0833, 2021). A site's number counts its element's sites in the structure's order.", "The isomer shift is against InSb, from the density at the nucleus by a straight line that is fitted to the measured shifts of 16 sites. In our tests that line put InSb itself at +0.47 mm/s, and not at zero. How well it ranks similar crystals hasn't been tested.", "Spin–orbit coupling is left out, which can move the gradients at and beside Au, Sn and Sb. In our tests it moved some heavy elements' by next to nothing, and Bi's in Bi₂Se₃ by over half."], "structure": {"cell": {"a": 5.116, "c": 10.628}, "sites": [["Ba", "2g", 0, 0.5, 0.2549], ["Au", "1a", 0, 0, 0], ["Au", "2g", 0, 0.5, 0.6131], ["Sn", "1b", 0.5, 0.5, 0], ["Sb", "1c", 0.5, 0.5, 0.5], ["Sb", "1d", 0, 0, 0.5], ["Sb", "2g", 0, 0.5, 0.8707]], "relaxed_in": "r²SCAN+rVV10", "starting_structure": "a calculated one from the Alexandria database"}, "values": {"sites": {"Sb1": {"isomer_shift_mm_per_s": -1.51, "quadrupole_coupling_mm_per_s": 11.22, "Vzz_1e21_V_per_m2": -25.6, "asymmetry": 0, "Vzz_axis": "along c"}, "Sb2": {"isomer_shift_mm_per_s": -1.49, "quadrupole_coupling_mm_per_s": 11.87, "Vzz_1e21_V_per_m2": -27.1, "asymmetry": 0, "Vzz_axis": "along c"}, "Sb3": {"isomer_shift_mm_per_s": -0.18, "quadrupole_coupling_mm_per_s": -5.56, "Vzz_1e21_V_per_m2": 12.7, "asymmetry": 0.11, "Vzz_axis": "at right angles to c"}}, "mean_isomer_shift_mm_per_s": -0.84}, "ground_state": {"method": "r²SCAN+rVV10", "program": "dft", "energy_above_hull_meV_per_atom": 87, "magnetic_order": "none"}, "notes_on_the_results": {"notes": ["By Löwdin's projections, Sb1's valence shell holds 1.72 s and 3.55 p electrons, of which the p orbital along the axis of Vzz holds 1.35 electrons, and the two across it 1.10 each on average; Sb2's valence shell holds 1.72 s and 3.55 p electrons, of which the p orbital along the axis of Vzz holds 1.35 electrons, and the two across it 1.10 each on average; Sb3's valence shell holds 1.63 s and 3.63 p electrons, of which the p orbital along the axis of Vzz holds 1.03 electrons, and the two across it 1.30 each on average. These counts move charge from anions to cations, so they compare only between sites with like neighbours, and to about 0.03 electron. In our tests such counts followed large changes of a gradient, but not always those of about 10%. In a few test crystals an s electron was worth about −19 mm/s of shift, and a p electron +1."]}, "run_times": {"this_property": ["r²SCAN+rVV10 single point with electric field gradients, 2 runs (10 atoms): 12 s (648 k-points) and 42 s (1,440 k-points) on 16 vCPUs.", "r²SCAN+rVV10 single point (10 atoms, 300 k-points): 77 s on 4 vCPUs (Intel Xeon).", "Together these used 20 vCPU-minutes."]}}